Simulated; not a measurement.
{"fragment": "N(CH3)2", "formula": "C2H6N", "face": "η₂-CuAl(001)", "about": "Part of a network of reactions for the thermal atomic layer deposition of CuAl on itself. The slab was cut from the crystal at rev-vdW-DF2's lattice (a = 12.064, b = 4.085, c = 6.914 Å), and is 11.3 Å thick, with its lowest 70% of atoms held and Al and Cu outermost. That cell is monoclinic, with β = 124.9°. In rev-vdW-DF2 it had the lowest surface energy of 43 endings of 6 low-index faces that aren't polar, each in its smallest cell, at chemical potentials midway between those of the film's equilibria with its two neighbouring solids. In rev-vdW-DF2's tests of this slab with Cl, CO and an adatom, a finer k-mesh than the energies' moved an energy of adsorption by up to 0.02 eV (1.6%), a wider cell (where the site was the same) by 0.01 eV (1.1%), and more held layers by 0.05 eV (3.6%), where the percentages are of those energies' mean size. The film is taken to be this form of the crystal, though it may grow in another, or be amorphous.", "method": "Plane-wave PAW DFT. rev-vdW-DF2 made the structures and vibrations, from starts that learned potentials proposed, and r²SCAN+rVV10, optB88-vdW and RPBE are single points on those structures. optB88-vdW is close kin to rev-vdW-DF2, so their agreement shows little, and RPBE has no dispersion, so it binds large fragments too weakly. A star marks what is adsorbed. Each fragment is alone in its cell on a clean face, where a film that grows is crowded and rough. Energies are electronic, with no zero-point energy unless they say so. The slab is Al60Cu55, with its lowest 80 atoms held, in a cell of 1.23 nm² by 27.5 Å, with a dipole correction. Its k-mesh is 2×2 shifted for structures and 3×3 shifted for energies, which are extrapolated from a Gaussian smearing of 0.2 eV. Each energy had a search for lower electronic states. rev-vdW-DF2's also tested for a magnet, and the other methods have spin only where it found one. Free molecules and solids were relaxed in rev-vdW-DF2 too, in cells and meshes of their own, and each method has one cutoff for them and the slab. Atoms count as bonded within 1.22 times the sum of their covalent radii plus 0.1 Å, and hollows of different stacking aren't told apart. Wavenumbers are with the slab held still, so by the reduced mass the stretch of a bond to one of its atoms is too low, by up to about half where that atom is much the lighter.", "search": "The learned potential PET-MAD relaxed 112 starts, which were made by docking it at random sites. It then tried 64 changes to the lowest. Another learned potential relaxed 144 more starts. DFT relaxed 5 of the proposed structures.", "known_errors": ["Against 9 binding energies of H, O and small molecules on Ru, Rh and Ir, derived from measurements, the mean absolute error was 0.33 eV (29% of the mean size) in rev-vdW-DF2, 0.49 (43%) in r²SCAN+rVV10, 0.33 (29%) in optB88-vdW and 0.29 (25%) in RPBE. In rev-vdW-DF2, all of them were too strong. RPBE's error is mostly that of NH₃ and two alkanes, which it binds too weakly or not at all. In rev-vdW-DF2, 7 differences between them of over 0.2 eV (0.61 on average) were 25% off, and 100% had the right sign. So rev-vdW-DF2 missed our pass mark (0.2 eV and 25%, with differences under 50% off and 85% right in sign). Trends between faces are barely tested. No measured case had a halogen, a precursor or a large ligand, or was on Mo or a compound.", "A random 75 early fragments were searched again, about three times as hard and from another seed. In rev-vdW-DF2 that found a state over 0.1 eV lower (3% of a mean formation energy) in 6 of them, by at most 0.8 eV. The larger ones among them had had about 50 to 65 starts on PET-MAD, where later ones have 112."], "first_starts_that_became_something_else_on_PET-MAD": {"CH3NCH2* + H*": 4}, "formation_energy_eV": {"reaction": "2 CH4(g) + NH3(g) → N(CH3)2* + 2.5 H2(g)", "rev-vdW-DF2": 0.72, "r²SCAN+rVV10": 0.99, "optB88-vdW": 0.58, "RPBE": 1.76, "range": "1.18 eV, 117% of their mean size (0.41 eV without RPBE)", "signs": "agree"}, "in_rev-vdW-DF2": {"bonded": "N to 2 Al", "bonds_to_the_slab_Å": {"N5–Al(s)": [2.09, 2.09]}, "own_bonds_Å": {"C1–H2": 1.1, "C1–H3": 1.1, "C1–H4": 1.1, "C1–N5": 1.48, "N5–C6": 1.48, "C6–H7": 1.1, "C6–H8": 1.1, "C6–H9": 1.1}, "bader_charge_e": -0.88, "bader_charges_e": {"C1": 0.29, "H2": 0.0, "H3": -0.01, "H4": 0.0, "N5": -1.44, "C6": 0.29, "H7": -0.01, "H8": 0.0, "H9": 0.0}, "work_function_eV": {"clean": 4.09, "with_it": 3.7}, "largest_move_of_a_slab_atom_Å": 0.59, "wavenumbers_cm-1": "108 130 136 217 234 242 274 382 471 873 1001 1075 1076 1132 1176 1373 1395 1411 1424 1433 1445 2890 2895 2951 2956 2962 2965", "poses_and_their_eV_above_it_on_the_structures_mesh": [["N to 2 Al", 0.0], ["N to 1 Al", 0.17]], "structure_Å": "C1 0.00 0.00 2.60; H2 0.83 0.40 3.21; H3 0.36 -0.88 2.05; H4 -0.80 -0.34 3.29; N5 -0.51 1.03 1.67; C6 -1.02 2.13 2.53; H7 -1.40 2.96 1.91; H8 -0.22 2.53 3.17; H9 -1.84 1.77 3.17; Al(s) 0.86 1.66 0.22; Al(s) -1.91 0.33 0.29"}, "run_times": ["a search for a fragment's poses with the learned potential PET-MAD (124 atoms): 1,094 s on 16 vCPUs (Intel Xeon).", "relaxations with a learned potential, and not DFT (124 atoms): 31 s on one shared H100.", "rev-vdW-DF2 relaxation of a slab, 6 runs (115 to 124 atoms): 109 to 633 s each on 16 vCPUs (AMD EPYC, Intel Xeon).", "rev-vdW-DF2 single point on a slab, with a search for lower electronic states, 3 runs (115 to 124 atoms): 61 to 696 s each on 16 vCPUs (AMD EPYC, Intel Xeon).", "r²SCAN+rVV10 single point on a slab, with a search for lower electronic states, 2 runs (115 to 124 atoms): 171 to 291 s each on 16 vCPUs (AMD EPYC, Intel Xeon).", "optB88-vdW single point on a slab, with a search for lower electronic states, 2 runs (115 to 124 atoms): 212 to 266 s each on 16 vCPUs (Intel Xeon).", "RPBE single point on a slab, with a search for lower electronic states, 2 runs (115 to 124 atoms): 43 to 61 s each on 16 vCPUs (AMD EPYC).", "rev-vdW-DF2 force constants of an adsorbate by finite differences in the DFT code, 2 runs (124 atoms): 996 to 1,070 s each on 16 vCPUs (Intel Xeon)."]}